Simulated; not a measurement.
{"formula": "BaCaZnTe3", "space_group": "Cmcm", "property": "Seebeck coefficient against doping and temperature", "of": {"carriers": "holes"}, "method": {"name": "Boltzmann equation at a constant relaxation time, on r²SCAN's bands with spin–orbit coupling and without rVV10", "program": "The DFT code and BoltzTraP2 26.3.1", "known_error": "In our only tests with gaps over 1 eV in r²SCAN, on three oxides and TiCoSb, whose gaps reach 2.2 eV, it fell short of all 14 measured coefficients, typically by a third. Our checks add no k-points between the lines that a note describes, so a value can occasionally be off by several times what they show, above all where many bands cross near an edge, as in a supercell."}, "notes": ["Each mass is that of one parabolic band with as many holes and the same conductivity or Seebeck coefficient.", "The values without an axis are for grains of all orientations side by side.", "While one sign of carrier conducts, the coefficient depends on how the relaxation time changes with energy, and not on its length. The second set of values has scattering in proportion to the density of states, which in doped crystals missed measurements by more, nearly always falling short, and sometimes had the wrong sign.", "Doping only moves the Fermi level in the static crystal's bands, which is crude at 10²¹ per cm³. Phonon drag and polarons are left out, and whether the crystal can be so doped or so heated isn't calculated.", "The remaining notes are on the crystal's structure and ground state.", "The gap in r²SCAN+rVV10 is typically 20 to 30% too narrow, by our tests.", "With spin–orbit coupling a gap in r²SCAN+rVV10 is usually too narrow, so it needn't be nearer the real one than the gap without."], "structure": {"cell": {"a": 4.499, "b": 14.931, "c": 11.73}, "sites": [["Ba", "4c", 0, 0.2498, 0.25], ["Ca", "4a", 0, 0, 0], ["Zn", "4c", 0, 0.5374, 0.25], ["Te", "4c", 0, 0.9302, 0.25], ["Te", "8f", 0, 0.36, 0.5671]], "relaxed_in": "r²SCAN+rVV10", "starting_structure": "a calculated one from the Open Quantum Materials Database"}, "values": {"net_doping_per_cm3": [1e+18, 1e+19, 1e+20, 1e+21], "seebeck_coefficient_microvolt_per_K": {"300 K": [418, 234, 112, 32], "600 K": [557, 362, 191, 63], "900 K": [628, 431, 244, 89]}, "seebeck_coefficient_with_scattering_by_density_of_states_microvolt_per_K": {"300 K": [330, 147, 48, 8], "600 K": [453, 260, 107, 21], "900 K": [529, 333, 157, 36]}, "seebeck_coefficient_by_axis_microvolt_per_K": {"a": {"300 K": [406, 222, 101, 38], "600 K": [543, 350, 184, 73], "900 K": [624, 427, 244, 103]}, "b": {"300 K": [443, 259, 125, 27], "600 K": [574, 378, 198, 54], "900 K": [632, 435, 243, 77]}, "c": {"300 K": [418, 236, 117, 27], "600 K": [562, 367, 195, 56], "900 K": [630, 433, 244, 80]}}, "conductivity_over_relaxation_time_1e18_per_ohm_m_s": {"300 K": [0.048, 0.45, 3.6, 29], "600 K": [0.038, 0.38, 3.5, 27], "900 K": [0.034, 0.34, 3.2, 26]}, "conductivity_over_relaxation_time_by_axis_1e18_per_ohm_m_s": {"a": {"300 K": [0.07, 0.65, 4.6, 35], "600 K": [0.05, 0.49, 4.3, 34], "900 K": [0.043, 0.42, 4.0, 33]}, "b": {"300 K": [0.03, 0.3, 3.0, 23], "600 K": [0.029, 0.29, 2.9, 22], "900 K": [0.027, 0.27, 2.6, 20]}, "c": {"300 K": [0.043, 0.4, 3.3, 28], "600 K": [0.035, 0.35, 3.3, 26], "900 K": [0.031, 0.31, 3.0, 24]}}, "undoped_seebeck_coefficient_microvolt_per_K": {"900 K": -289}, "undoped_seebeck_coefficient_with_scattering_by_density_of_states_microvolt_per_K": {"900 K": -555}, "undoped_seebeck_coefficient_by_axis_microvolt_per_K": {"a": {"900 K": -492}, "b": {"900 K": -80}, "c": {"900 K": null}}, "undoped_conductivity_over_relaxation_time_1e18_per_ohm_m_s": {"900 K": 0.00064}, "undoped_conductivity_over_relaxation_time_by_axis_1e18_per_ohm_m_s": {"a": {"900 K": 0.0011}, "b": {"900 K": 0.0004}, "c": {"900 K": 0.00039}}, "undoped_carriers_of_each_sign_per_cm3": {"900 K": 6500000000000000.0}, "fermi_level_below_the_valence_band_top_eV": {"300 K": [-0.06, 0.01, 0.11, 0.35], "600 K": [-0.19, -0.07, 0.08, 0.34], "900 K": [-0.35, -0.17, 0.03, 0.32]}, "conductivity_mass_in_electron_masses": {"300 K": [0.59, 0.63, 0.77, 0.99], "600 K": [0.74, 0.75, 0.81, 1.0], "900 K": [0.84, 0.84, 0.88, 1.1]}, "seebeck_mass_in_electron_masses": {"300 K": [0.55, 0.6, 0.89, 1.1], "600 K": [0.82, 0.83, 0.96, 1.1], "900 K": [0.95, 0.95, 1.0, 1.0]}, "highest_power_factor_over_relaxation_time_1e10_W_per_m_K2_s": {"300 K": 5.1, "600 K": 15, "900 K": 25}, "doping_at_that_power_factor_per_cm3": {"300 K": 2e+20, "600 K": 3e+20, "900 K": 4e+20}, "seebeck_coefficient_at_that_power_factor_microvolt_per_K": {"300 K": 82, "600 K": 125, "900 K": 148}, "with_a_coefficient_of_at_least_100_microvolt_per_K": {"highest_power_factor_over_relaxation_time_1e10_W_per_m_K2_s": {"300 K": 4.9}, "doping_at_that_power_factor_per_cm3": {"300 K": 1e+20}, "seebeck_coefficient_at_that_power_factor_microvolt_per_K": {"300 K": 100}}, "gap_of_these_bands_eV": 1.43}, "ground_state": {"method": "r²SCAN+rVV10", "program": "dft", "energy_above_hull_meV_per_atom": 18, "magnetic_order": "none"}, "notes_on_the_results": {"notes": ["The bands have a gap of 1.43 eV, against a gap of 1.68 eV without spin–orbit coupling.", "Within 0.3 eV of their top, the valence bands have maxima at Γ (one valley) and at Γ (one valley, 0.10 eV lower).", "The sums count the calculated bands' states within 1.2 eV of the band edges, with BoltzTraP2's limit on the Fermi function's argument (fd._FD_XMAX) set to 60. For the second set, our script finds the mean squared velocity at each energy in bins of 0.005 meV, on up to eight randomly shifted k-meshes.", "BoltzTraP2 interpolated the bands from 219 k-points that symmetry leaves distinct, and misses further points near the edges by about 1 meV. The crystal's lattice planes lie up to 11.7 Å apart, so each k-point near a band edge was put on a line of 12 across the zone, at right angles to those planes. As a check, the sums were repeated with lines of half as many, and with a Fourier series that is smoother from one line to the next, each time with other random shifts. That changes the given tables of Seebeck coefficients and conductivities by 4% or less, with a coefficient's size taken as at least 86 μV/K and at most 500. Any that it changes by over 5%, or doesn't give, is null, as is an axis's coefficient wherever its conductivity is. So is any mass or power factor that rests on one, or itself changes by over 10%, or whose best doping isn't settled.", "The undoped values hang on the gap, and the coefficient above all on the assumption that electrons and holes have the same relaxation time. At 900 K they hold only for a perfect crystal, since a real one's defects can outnumber so few carriers. At 300 and 600 K so few carriers cross the gap that they aren't given.", "The highest power factor is sought among the dopings of 10¹⁷ to 10²¹ per cm³ that give the coefficient the carriers' own sign, and leave the Fermi level within 0.5 eV of the gap. At 300 K its coefficient is under 100 μV/K in size, so the carriers' own conduction of heat would leave a poor thermoelectric."]}, "run_times": {"this_property": ["r²SCAN single point, 2 runs (12 atoms): 14 s (24 k-points) and 20 s (120 k-points) on 4 vCPUs (AMD EPYC).", "r²SCAN single point with band energies (12 atoms, 24 k-points, bands at 49 k-points): 10 s on 16 vCPUs (AMD EPYC).", "r²SCAN single point with band energies (12 atoms, 24 k-points, bands at 8 k-points): 13 s on 4 vCPUs (AMD EPYC).", "r²SCAN+SOC single point with band energies, 3 runs (12 atoms, 24 k-points): from 26 s (bands at 28 k-points) to 80 s (bands at 66 k-points) on 16 vCPUs (Intel Xeon), summing to 2.6 min.", "r²SCAN+SOC single point with band energies (12 atoms, 24 k-points, bands at 115 k-points): 3.9 min on 16 vCPUs (Intel Xeon).", "BoltzTraP2, band interpolation and Boltzmann transport, 3 runs (12 atoms, 11 bands): from 19 s to 21 s (both of those: 219 irreducible k-points) on 4 vCPUs (AMD EPYC), summing to 59 s.", "BoltzTraP2, band interpolation and search for valleys (12 atoms, 11 bands, 110 irreducible k-points): 3 s on 4 vCPUs (AMD EPYC).", "Together these used 1.9 vCPU-hours."]}}